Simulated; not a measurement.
{"formula": "ScCuAu2", "space_group": "Pmmn", "property": "orbital make-up of the electronic states", "method": {"name": "r²SCAN, with Löwdin's projections of the states", "program": "our DFT code", "known_error": "In our tests on 61 crystals, our DFT code and VASP agreed within 0.05 eV on a centre and 1 point on a share nine times in ten, but another choice of orbitals often changes a share by 10 to 60% of itself, and typically moves a centre by 0.1 eV, or by 0.3 for an early metal's d and 0.7 for a metal's p."}, "notes": ["Our DFT code projects the states on free atoms' orbitals, made orthogonal by Löwdin's method, and our own script averages over energy, so counts and shares are approximate.", "A shell's centre is the mean energy of the middle 80% of its filled states, over all its element's atoms, and its marks are the means around their 10% and 90% points. Its count includes its share of the bonds, so a formally empty shell has one too.", "Energies are from the Fermi level, and states are counted down to −12 eV, or −17 for Sc 3d. A shell may have gaps between its marks, so its centre is a mean and needn't be a level. Weight in a distant band can pull a mark far out, and the centre too.", "Densities of states are of both spins, and are converged to about 5%, except beside narrow peaks and in dips. Those at the Fermi level are averaged over about 0.1 eV, so beside a steep edge they take in its tail.", "The d shell of Sc is wide enough to take in part of the neighbours' states, so its weight in the filled states and at the Fermi level can be too high.", "These states are calculated without spin–orbit coupling, which would split Au 5d."], "caution": "Some of these results are doubtful; see the notes after them.", "values": {"filled_shells": {"Sc 3d": {"electrons_per_atom": 2.0, "centre_eV": -2.71, "lower_mark_eV": -6.2, "upper_mark_eV": -0.2}, "Cu 3d": {"electrons_per_atom": 9.8, "centre_eV": -2.73, "lower_mark_eV": -4.2, "upper_mark_eV": -2.2}, "Au 5d": {"electrons_per_atom": 9.6, "centre_eV": -5.06, "lower_mark_eV": -6.3, "upper_mark_eV": -3.3}}, "states_at_the_fermi_level_per_eV_per_atom": 0.42, "mean_states_per_eV_per_atom_in_ranges_from_the_fermi_level": {"−1.5 to 0 eV": 0.39, "−0.3 to 0 eV": 0.45, "0 to 0.3 eV": 0.4, "0 to 1.5 eV": 0.42}, "shares_at_the_fermi_level_percent": {"Sc 3d": 45, "Au 5d": 9, "Cu 3d": 4, "the rest": 42}, "states_at_the_fermi_level_per_eV_per_atom_of_its_element": {"Sc 3d": 0.75, "Cu 3d": 0.073, "Au 5d": 0.074}}, "structure": {"origin_choice": 2, "cell": {"a": 4.693, "b": 5.869, "c": 4.837}, "sites": [["Sc", "2a", 0.25, 0.25, 0.1635], ["Cu", "2b", 0.25, 0.75, 0.1825], ["Au", "4e", 0.25, 0.503, 0.6795]], "relaxed_in": "r²SCAN", "starting_structure": "a calculated one from the Open Quantum Materials Database"}, "ground_state": {"method": "r²SCAN", "program": "our DFT code", "energy_above_hull_meV_per_atom": 99, "magnetic_order": "none"}, "notes_on_the_results": {"notes": ["Within 1.5 eV of the Fermi level the density of states, per eV and atom and averaged over about 0.1 eV, is highest (0.53) at the upper end of that range. Within 1.5 eV of the Fermi level it is lowest (0.30) at −0.95 eV.", "The rest of the states lies in shells that aren't named, such as most elements' outer s, or in no orbital, as between the atoms. At the Fermi level it is so large that the named shells are a poor description. Most metals' empty p shells aren't projected on, so their neighbours' counts and shares take in part of that weight."]}, "run_times": {"this_property": ["Our DFT code, r²SCAN single point with density of states (8 atoms, 384 k-points, 2,156-point k-mesh for the density of states): 16 s on 16 vCPUs (AMD EPYC)."]}}